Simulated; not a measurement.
{"formula": "Sc4MgIr5", "space_group": "P4/mmm", "property": "Mössbauer parameters", "of": {"nucleus": "193Ir"}, "method": {"name": "r²SCAN", "program": "dft", "known_error": "These runs use's own PAW data, which differ from the ground state's."}, "notes": ["Spin–orbit coupling is left out, which can move the gradients at and beside Ir. In our tests it moved some heavy elements' by next to nothing, and Bi's in Bi₂Se₃ by over half."], "caution": "Some of these results are doubtful; see the notes after them.", "structure": {"cell": {"a": 3.192, "c": 15.869}, "sites": [["Sc", "2g", 0, 0, 0.193], ["Sc", "2g", 0, 0, 0.3977], ["Mg", "1a", 0, 0, 0], ["Ir", "1d", 0.5, 0.5, 0.5], ["Ir", "2h", 0.5, 0.5, 0.0961], ["Ir", "2h", 0.5, 0.5, 0.2975]], "relaxed_in": "r²SCAN", "starting_structure": "a calculated one from the Open Quantum Materials Database"}, "values": {"sites": {"Ir1": {"isomer_shift_mm_per_s": 1.1, "quadrupole_splitting_mm_per_s": null}, "Ir2": {"isomer_shift_mm_per_s": 0.46, "quadrupole_splitting_mm_per_s": -0.62, "Vzz_1e21_V_per_m2": -4.03, "asymmetry": 0, "Vzz_axis": "along c (towards a neighbouring Ir)"}, "Ir3": {"isomer_shift_mm_per_s": 1.1, "quadrupole_splitting_mm_per_s": 0.03}}, "mean_isomer_shift_mm_per_s": 0.84}, "ground_state": {"method": "r²SCAN", "program": "dft", "energy_above_hull_meV_per_atom": 4, "magnetic_order": "none"}, "notes_on_the_results": {"notes": ["The parameters are for atoms at rest. Velocities are for the γ ray of 73 keV. The splitting has the sign of eQVzz, for the ground level's tabulated quadrupole moment Q of +751 mb (Stone, IAEA, INDC(NDS)-0833, 2021). A site's number counts its element's sites in the structure's order.", "At Ir1 the calculation gives a quadrupole splitting of −0.01 mm/s, from Vzz = −0.080 along c and η = 0 (a coarser mesh of k-points changes it by 0.03 mm/s), with Vzz in 10²¹ V/m². The mesh changes the quadrupole splitting by more than its size, so it isn't given as a value.", "At Ir3, a coarser mesh of k-points changes the quadrupole splitting by 0.03 mm/s.", "So its gradient, in 10²¹ V/m², isn't given as a value: Vzz = +0.194 along c and η = 0.", "By Löwdin's projections in the DFT code, Ir1's d orbitals hold 8.12 electrons, and dxy + dx²−y² − (dxz + dyz)/2 − dz² is −0.01, with z along the axis of Vzz; Ir2's d orbitals hold 8.32 electrons, and dxy + dx²−y² − (dxz + dyz)/2 − dz² is −0.02, with z along the axis of Vzz; Ir3's d orbitals hold 8.12 electrons, and dxy + dx²−y² − (dxz + dyz)/2 − dz² is 0.00, with z along the axis of Vzz. These counts move charge from anions to cations, so they compare only between sites with like neighbours, and to about 0.03 electron. A positive imbalance makes Vzz more positive, but uneven p orbitals, which aren't counted, often outweigh it.", "The isomer shift is against Ir metal, from the density at the nucleus by a straight line that is fitted to the measured shifts of 7 sites. So few sites make the known error itself unsure, and five of them are complex ions, which we calculated in salts of our own choice."]}, "run_times": {"this_property": ["r²SCAN single point with electric field gradients (10 atoms, 2,592 k-points): 72 s on 4 vCPUs (Intel Xeon).", "r²SCAN single point with electric field gradients on a coarser k-mesh as a check (10 atoms, 1,176 k-points): 64 s on 4 vCPUs (Intel Xeon).", "r²SCAN single point (10 atoms, 512 k-points): 27 s on 4 vCPUs (AMD EPYC).", "Together these used 11 vCPU-minutes."]}}